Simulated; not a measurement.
{"formula": "CaCu3O(PO4)3", "space_group": "P2_1/m", "property": "orbital make-up of the electronic states", "method": {"name": "r²SCAN, with Löwdin's projections of the states", "program": "our DFT code", "known_error": "In our tests on 61 crystals, our DFT code and VASP agreed within 0.05 eV on a centre and 1 point on a share nine times in ten, but another choice of orbitals often changes a share by 10 to 60% of itself, and typically moves a centre by 0.1 eV, or by 0.3 for an early metal's d and 0.7 for a metal's p."}, "notes": ["Our DFT code projects the states on free atoms' orbitals, made orthogonal by Löwdin's method, and our own script averages over energy, so counts and shares are approximate.", "A shell's centre is the mean energy of the middle 80% of its filled states, over all its element's atoms, and its marks are the means around their 10% and 90% points. Its count includes its share of the bonds, so a formally empty shell has one too.", "What a shell has below the lowest energy that is counted, as in the 2s bands of N, O and F, is left out, so its count can be short.", "Energies are from the valence-band top, and states are counted down to −12 eV. A shell may have gaps between its marks, so its centre is a mean and needn't be a level. Weight in a distant band can pull a mark far out, and the centre too.", "The shares of the highest filled and the lowest empty state are means over any states that are degenerate with them. Those within 0.3 eV can differ, since a flatter band nearby can outweigh that state.", "The rest of the states lies in shells that aren't named, such as most elements' outer s, or in no orbital, as between the atoms. Most metals' empty p shells aren't projected on, so their neighbours' counts and shares take in part of that weight.", "The empty d shell of Ca is projected on for the shares, and not for the counts.", "The d shell of Ca is wide enough to take in part of the neighbours' states, so its weight in the filled states can be too high.", "The remaining notes are on the crystal's structure and ground state.", "r²SCAN can choose the wrong magnetic order, or give one to a crystal that really has none."], "caution": "The crystal's structure or ground state is in some doubt; see the notes after the results.", "structure": {"cell": {"a": 7.534, "b": 6.098, "c": 10.027, "beta": 101.3}, "sites": [["Ca", "2e", 0.345, 0.25, 0.8086], ["Cu", "2a", 0, 0, 0], ["Cu", "2e", 0.2992, 0.25, 0.2462], ["Cu", "2e", 0.7602, 0.25, 0.4281], ["P", "2e", 0.2283, 0.25, 0.491], ["P", "2e", 0.7065, 0.25, 0.1135], ["P", "2e", 0.762, 0.25, 0.7438], ["O", "2e", 0.0686, 0.25, 0.375], ["O", "2e", 0.1505, 0.25, 0.0834], ["O", "2e", 0.4037, 0.25, 0.4311], ["O", "2e", 0.5372, 0.25, 0.007], ["O", "2e", 0.636, 0.25, 0.25], ["O", "2e", 0.8477, 0.25, 0.6176], ["O", "2e", 0.9165, 0.25, 0.8739], ["O", "4f", 0.1793, 0.5413, 0.8871], ["O", "4f", 0.2368, 0.0563, 0.5935], ["O", "4f", 0.3591, 0.5522, 0.2435]], "relaxed_in": "r²SCAN", "starting_structure": "a calculated one from the Alexandria database"}, "values": {"filled_shells": {"Cu 3d": {"electrons_per_atom": 9.0, "centre_eV": -3.05, "lower_mark_eV": -5.6, "upper_mark_eV": -1.0}, "P 3p": {"electrons_per_atom": 1.0, "centre_eV": -5.44, "lower_mark_eV": -7.1, "upper_mark_eV": -2.6}, "O 2p": {"electrons_per_atom": 5.0, "centre_eV": -3.32, "lower_mark_eV": -6.9, "upper_mark_eV": -0.7}}, "shares_within_0.3_eV_of_the_valence_band_top_percent": {"O 2p": 72, "Cu 3d": 25, "the rest": 2}, "shares_within_0.3_eV_of_the_conduction_band_bottom_percent": {"O 2p": 50, "Cu 3d": 42, "P 3p": 1, "the rest": 7}, "shares_of_the_highest_filled_state_percent": {"O 2p": 65, "Cu 3d": 32, "the rest": 2}, "shares_of_the_lowest_empty_state_percent": {"O 2p": 46, "Cu 3d": 44, "P 3p": 1, "the rest": 8}}, "ground_state": {"method": "r²SCAN", "program": "our DFT code", "energy_above_hull_meV_per_atom": 105, "magnetic_order": "antiferromagnetic"}, "notes_on_the_results": {"notes": ["The remaining notes are on the crystal's structure and ground state.", "Started from a learned potential's guess instead, DFT relaxes the crystal into another form, with space group P2_1/m and 11.40 Å³ per atom, which is 13 meV per atom lower, and which the energy above the hull doesn't count.", "Against the structure on which the magnetic orders were first compared, the lowest one's relaxation shifts atoms by up to 0.07 Å.", "Without a U, the gap in r²SCAN of a compound with moments on an open d shell can be several times too narrow."]}, "run_times": {"this_property": ["Our DFT code, r²SCAN single point with density of states, 2 runs (40 atoms, 120 k-points, 432-point k-mesh for the density of states, spin-polarised): 19 to 21 min each on 16 vCPUs.", "Of these, the runs added for the analysis of the shells (methods run: r²SCAN) used 5.0 vCPU-hours.", "Of these, the runs added for the analysis of the band edges (methods run: r²SCAN) used 5.6 vCPU-hours.", "A calculation may also rest on runs that weren't added for it."]}}